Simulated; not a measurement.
{"formula": "SrYb2(PO4)2·2H2O", "space_group": "C2/m", "property": "optical response and colour of a metal", "method": {"name": "r²SCAN", "program": "dft", "known_error": "In our tests on 21 metals, its reflectance near 633 nm missed the measured one by 4 percentage points in the median, but by 19 to 28 in copper, TiN and AuAl₂, and in an earlier test by 38 in VN."}, "notes": ["The spectrum is that of independent particles, without local fields or spin–orbit coupling. The free electrons' damping isn't calculated, but taken as 0.1 eV. The transitions between bands are smeared by 0.1 eV, and their lifetimes, which would smooth peaks and dips, are left out.", "A reflectance is a flat surface's at normal incidence, and the colour is that of its mirror reflection in daylight. They and ε are means over polarisations. The film is free-standing and has that mean ε, and the sunlight is AM1.5G. The sphere is far smaller than the wavelength, and a value for a range is a mean over photon energy.", "Correlation, which makes the electrons of a narrow f band heavier, is left out, so the real plasma energies are probably lower. r²SCAN misplaces the f levels of Yb, so the transitions from or to them are unreliable.", "The remaining notes are on the crystal's structure and ground state.", "r²SCAN binds trivalent Yb too weakly, by about 0.6 eV for each Yb atom beyond its usual error, and divalent YbCl₂ by 0.4, in our tests against measurement."], "caution": "The crystal's structure or ground state is in some doubt; see the notes after the results.", "structure": {"cell": {"a": 9.159, "b": 6.673, "c": 7.759, "beta": 114.28}, "sites": [["Sr", "2a", 0, 0, 0], ["Yb", "4f", 0.25, 0.25, 0.5], ["H", "4i", 0.0598, 0, 0.6453], ["H", "4i", 0.2355, 0, 0.8032], ["P", "4i", 0.4032, 0, 0.1967], ["O", "4i", 0.1679, 0, 0.6527], ["O", "4i", 0.2754, 0, 0.9933], ["O", "4i", 0.3029, 0, 0.3204], ["O", "8j", 0.0085, 0.3097, 0.2398]], "relaxed_in": "r²SCAN", "starting_structure": "a calculated one from the Open Quantum Materials Database"}, "values": {"unscreened_plasma_energy_of_free_electrons_eV": null, "polarisation_of_plasmon_and_onset": "none, as they are those of the mean ε", "lowest_plasmon_eV": null, "interband_onset_eV": null, "reflectance_percent": {"450 nm": 7, "550 nm": 6, "633 nm": 9, "650 nm": 9}, "permittivity_at_633_nm": {"ε1": 2.7, "ε2": 1.2}, "interband_ε2": {"0.5 eV": 1.4, "0.75 eV": 1.8, "1 eV": 1.2, "1.25 eV": 0.63, "1.5 eV": 0.8, "2 eV": 1.2, "3 eV": 0.58, "5 eV": 0.27}, "colour_CIELAB": {"L*": 32, "a*": 5, "b*": 1, "C*": 5}, "sunlight_absorbed_by_an_opaque_piece_percent": 92, "daylight_through_a_10_nm_film_percent": 92, "width_of_hyperbolic_range_eV": 0.0, "absorption_of_a_small_sphere_in_water_um2_per_um3": {"400 to 700 nm": 4.7, "700 to 1350 nm": 3.0}, "mean_interband_ε2_from_800_to_2500_nm": 1.1}, "ground_state": {"method": "r²SCAN", "program": "dft", "energy_above_hull_meV_per_atom": 143, "magnetic_order": "none"}, "notes_on_the_results": {"notes": ["In this method it is a semimetal, whose few free carriers depend on how the Fermi level is smeared. Their plasma energy comes out about 0.6 eV (0.7 along b, 0.6 along c and 0.6 perpendicular to the bc plane), which is too rough to count as a value, and the plasmon gets none either.", "Up to 8 eV, the mean ε₂ of the transitions between bands has a local peak of 1.3 at 1.9 eV. It is already over 1 at 0.3 eV, the lowest energy that is looked at, so no onset is given. But it falls under 1 higher up. Counting only energies below 5 eV, it stays there longest from 2.07 eV, and that stretch ends at 7.63 eV.", "At 633 nm, depending on the polarisation, the reflectance runs from 7 to 12%, a contrast of 5 points.", "Between 0.5 and 5 eV, a small sphere of it in water absorbs with its most prominent peak at 2.00 eV, where its cross-section for each volume is 6.7 μm² per μm³ and ε is 2.0 + 2.2i for the polarisation that absorbs most. The sphere's plasmon needs ε₁ near −3.5 and a small ε₂.", "The remaining notes are on the crystal's structure and ground state.", "r²SCAN puts ytterbium's filled 4f states too high, which often closes a gap. In that functional the crystal's electrons nearly fill whole bands, so the real one may well be a semiconductor.", "Spin–orbit coupling takes the ground state's density of states at the Fermi level from 0.17 to 0.00 per eV per atom."]}, "run_times": {"this_property": ["r²SCAN single point with independent-particle optics (19 atoms, 297 k-points, 153 bands, k·p interpolation between the k-points): 3.6 min on 16 vCPUs (Intel Xeon)."]}}